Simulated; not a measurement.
{"formula": "YZrP2", "space_group": "R-3m", "property": "electric field gradients and quadrupole couplings", "method": {"name": "r²SCAN", "program": "dft", "known_error": "In our tests on 74 crystals, 83 quadrupole couplings of various elements lay typically 10% from the measured ones, and within 25% four times in five, though small ones can be far off."}, "notes": ["The gradients are for atoms at rest. Vzz is the tensor's principal value of largest size. A coupling is the size of eQVzz/h, for the isotope's tabulated quadrupole moment Q (Stone, IAEA, INDC(NDS)-0833, 2021)."], "caution": "Some of these results are doubtful; see the notes after them.", "values": {"sites": {"Y": {"Vzz_1e21_V_per_m2": 0.58, "asymmetry": 0.0}, "Zr": {"Vzz_1e21_V_per_m2": -1.48, "asymmetry": 0.0, "Vzz_axis": "along c", "isotope": "91Zr", "quadrupole_coupling_size_MHz": 6.3, "highest_NQR_line_MHz": 1.89}, "P": {"Vzz_1e21_V_per_m2": -0.26, "asymmetry": 0.0}}}, "structure": {"cell": {"a": 3.851, "c": 19.088}, "sites": [["Y", "3a", 0, 0, 0], ["Zr", "3b", 0, 0, 0.5], ["P", "6c", 0, 0, 0.2449]], "relaxed_in": "r²SCAN", "starting_structure": "a calculated one from the Alexandria database"}, "ground_state": {"method": "r²SCAN", "program": "dft", "energy_above_hull_meV_per_atom": 17, "magnetic_order": "none"}, "notes_on_the_results": {"notes": ["At Y and P, a coarser mesh of k-points may change the gradient by up to a quarter, or by 0.04 × 10²¹ V/m² where it is small."]}, "run_times": {"this_property": ["r²SCAN single point with electric field gradients (4 atoms, 13,500 k-points): 13 s on 16 vCPUs (AMD EPYC).", "r²SCAN single point with electric field gradients (4 atoms, 5,324 k-points): 19 s on 4 vCPUs (AMD EPYC).", "Together these used 4.7 vCPU-minutes."]}}